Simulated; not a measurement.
{"formula": "FeAl", "space_group": "Cmmm", "property": "electric field gradients and quadrupole couplings", "method": {"name": "r²SCAN", "program": "dft", "known_error": "In our tests on 74 crystals, none a known magnet or with a U, 83 quadrupole couplings lay typically 10% from the measured ones, but small ones can be far off, and in four salts with nearly degenerate d orbitals Fe's Mössbauer splittings were mostly 1.6 to 3 times too large."}, "notes": ["The gradients are for atoms at rest. Vzz is the tensor's principal value of largest size. A coupling is the size of eQVzz/h, for the isotope's tabulated quadrupole moment Q (Stone, IAEA, INDC(NDS)-0833, 2021). A site's number counts its element's sites in the structure's order.", "The gradients are those of the magnetic state, whose order, uneven filling of the orbitals or slight distortion can give a site a gradient or an asymmetry that the structure's symmetry forbids. Where it makes a site's atoms differ, the largest is given. An NQR line leaves out the hyperfine field of that order, which would split it.", "The remaining notes are on the crystal's structure and ground state.", "r²SCAN puts the magnetic metals Cr, Fe and Co too low in energy beside many of their compounds, so one that has been made can seem unstable, most of all where that element is among its competing phases.", "r²SCAN can give a metal moments that are too large, or that the real one lacks, and can choose the wrong order."], "caution": "Some of these results are doubtful; see the notes after them.", "structure": {"cell": {"a": 3.849, "b": 11.851, "c": 3.356}, "sites": [["Fe", "2a", 0, 0, 0], ["Fe", "4j", 0, 0.1589, 0.5], ["Al", "2c", 0.5, 0, 0.5], ["Al", "4i", 0, 0.3274, 0]], "relaxed_in": "r²SCAN", "starting_structure": "a calculated one from the Alexandria database"}, "values": {"sites": {"Fe1": {"Vzz_1e21_V_per_m2": 4.29, "asymmetry": 0.97}, "Fe2": {"Vzz_1e21_V_per_m2": 2.46, "asymmetry": 0.38}, "Al1": {"Vzz_1e21_V_per_m2": -1.79, "asymmetry": 0.32, "Vzz_axis": "along a", "isotope": "27Al", "quadrupole_coupling_size_MHz": 6.35, "highest_NQR_line_MHz": 1.87}, "Al2": {"Vzz_1e21_V_per_m2": 0.85, "asymmetry": 0.91, "Vzz_axis": "at 87° to its shortest bond (to Fe)", "isotope": "27Al", "quadrupole_coupling_size_MHz": 3.02, "highest_NQR_line_MHz": 0.81}}}, "ground_state": {"method": "r²SCAN", "program": "dft", "energy_above_hull_meV_per_atom": 16, "magnetic_order": "antiferromagnetic"}, "notes_on_the_results": {"notes": ["By Löwdin's projections, Al1's p orbital along the axis of Vzz holds 0.98 electrons, and the two across it 0.77 each on average; Al2's p orbital along the axis of Vzz holds 0.81 electrons, and the two across it 0.88 each on average. These counts move charge from anions to cations, so they compare only between sites with like neighbours, and to about 0.03 electron. In our tests such counts followed large changes of a gradient, but not always those of about 10%.", "At Fe1 and Fe2, a coarser mesh of k-points may change the gradient by up to a quarter, or by 0.04 × 10²¹ V/m² where it is small.", "Where the asymmetry is near 1, Vzz's sign and axis say little.", "The remaining notes are on the crystal's structure and ground state.", "The crystal's relaxation moved far from the starting structure.", "In its magnetic order, a distortion strains the crystal by up to 0.9% and shifts atoms by up to 0.03 Å, which is averaged out in the structure that is given."]}, "run_times": {"this_property": ["r²SCAN single point with electric field gradients, 2 runs (12 atoms, spin-polarised): 23 s (600 k-points) and 55 s (1,260 k-points) on 16 vCPUs (AMD EPYC).", "r²SCAN single point (12 atoms, 720 k-points, spin-polarised): 30 s on 16 vCPUs (AMD EPYC).", "Together these used 29 vCPU-minutes."]}}